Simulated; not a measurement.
{"formula": "Eu11Zn6Sb12", "space_group": "C2/m", "property": "orbital make-up of the electronic states", "method": {"name": "r²SCAN+rVV10, with Löwdin's projections of the states", "program": "our DFT code", "known_error": "In our tests on 61 crystals, our DFT code and VASP agreed within 0.05 eV on a centre and 1 point on a share nine times in ten, but another choice of orbitals often changes a share by 10 to 60% of itself, and typically moves a centre by 0.1 eV, or by 0.3 for an early metal's d and 0.7 for a metal's p."}, "notes": ["Our DFT code projects the states on free atoms' orbitals, made orthogonal by Löwdin's method, and our own script averages over energy, so counts and shares are approximate.", "A shell's centre is the mean energy of the middle 80% of its filled states, over all its element's atoms, and its marks are the means around their 10% and 90% points. Its count includes its share of the bonds, so a formally empty shell has one too.", "In our tests against measurement (in arXiv:1505.05245 and arXiv:2007.11150), r²SCAN put the d states of Zn and Cd 1.6 to 3.2 eV too high.", "Energies are from the Fermi level, and states are counted down to −12 eV, or −17 for Eu 5d, Zn 3d, Sb 5s and Sb 5p. A shell may have gaps between its marks, so its centre is a mean and needn't be a level. Weight in a distant band can pull a mark far out, and the centre too.", "Densities of states are of both spins, and are converged to about 5%, except beside narrow peaks and in dips. Those at the Fermi level are averaged over about 0.1 eV, so beside a steep edge they take in its tail.", "The rest of the states lies in shells that aren't named, such as most elements' outer s, or in no orbital, as between the atoms. Most metals' empty p shells aren't projected on, so their neighbours' counts and shares take in part of that weight.", "The d shell of Eu is wide enough to take in part of the neighbours' states, so its weight in the filled states and at the Fermi level can be too high.", "These states are calculated without spin–orbit coupling, which would split Eu 4f and Sb 5p.", "The remaining notes are on the crystal's structure and ground state.", "r²SCAN can make the volume of a compound of divalent Eu 5% too small."], "caution": "The crystal's structure or ground state is in some doubt; see the notes after the results.", "values": {"filled_shells": {"Eu 5d": {"electrons_per_atom": 1.7, "centre_eV": null, "lower_mark_eV": null, "upper_mark_eV": -1.1}, "Eu 4f": {"electrons_per_atom": 6.9, "centre_eV": -0.39, "lower_mark_eV": -0.5, "upper_mark_eV": -0.3}, "Zn 3d": {"electrons_per_atom": 10.0, "centre_eV": -7.97, "lower_mark_eV": -8.2, "upper_mark_eV": -7.7}, "Sb 5s": {"electrons_per_atom": 1.5, "centre_eV": -9.64, "lower_mark_eV": -10.7, "upper_mark_eV": -6.7}, "Sb 5p": {"electrons_per_atom": 3.9, "centre_eV": -2.69, "lower_mark_eV": -4.9, "upper_mark_eV": -1.4}}, "states_at_the_fermi_level_per_eV_per_atom": 0.17, "mean_states_per_eV_per_atom_in_ranges_from_the_fermi_level": {"−1.5 to 0 eV": 1.9, "−0.3 to 0 eV": 1.78, "0 to 0.3 eV": 0.22, "0 to 1.5 eV": 0.44}, "shares_at_the_fermi_level_percent": {"Eu 4f": 55, "Eu 5d": 23, "Sb 5p": 16, "Sb 5s": 1, "the rest": 5}, "states_at_the_fermi_level_per_eV_per_atom_of_its_element": {"Eu 5d": 0.1, "Eu 4f": 0.25, "Zn 3d": 0.002, "Sb 5s": 0.004, "Sb 5p": 0.064}}, "structure": {"cell": {"a": 31.72, "b": 4.558, "c": 12.159, "beta": 109.95}, "sites": [["Eu", "2a", 0, 0, 0], ["Eu", "4i", 0.0191, 0, 0.6766], ["Eu", "4i", 0.115, 0, 0.5106], ["Eu", "4i", 0.1256, 0, 0.0198], ["Eu", "4i", 0.1994, 0, 0.3453], ["Eu", "4i", 0.2802, 0, 0.1393], ["Zn", "4i", 0.2186, 0, 0.6702], ["Zn", "4i", 0.4007, 0, 0.2561], ["Zn", "4i", 0.4546, 0, 0.75], ["Sb", "4i", 0.0864, 0, 0.2355], ["Sb", "4i", 0.1466, 0, 0.7842], ["Sb", "4i", 0.2949, 0, 0.8596], ["Sb", "4i", 0.3072, 0, 0.4599], ["Sb", "4i", 0.4533, 0, 0.1186], ["Sb", "4i", 0.4545, 0, 0.4977]], "relaxed_in": "r²SCAN+rVV10", "starting_structure": "a calculated one from the Materials Project"}, "ground_state": {"method": "r²SCAN+rVV10", "program": "our DFT code", "energy_above_hull_meV_per_atom": 0, "magnetic_order": "ferromagnetic", "kind_of_order_is_decided_in_this_method": false}, "notes_on_the_results": {"notes": ["Part of Eu 5d lies far down, among the s bands, which pull its lower mark down to −9.6 eV, and can pull its centre too, which comes out at −3.57 eV, so neither is given as a value.", "Within 1.5 eV of the Fermi level the density of states, per eV and atom and averaged over about 0.1 eV, is highest (8.68) at −0.40 eV. It stays above half of that from −0.53 to −0.23 eV. Within 1.5 eV of the Fermi level it is lowest (0.12) at −0.90 eV.", "The remaining notes are on the crystal's structure and ground state.", "The magnetic order is undecided, since the lowest states are too close to rank with confidence.", "r²SCAN puts europium's filled 4f states too high, which often closes a gap, and then makes its magnetic order unreliable. In that functional the crystal's electrons nearly fill whole bands, so the real one may well be a semiconductor.", "Spin–orbit coupling takes the ground state's density of states at the Fermi level from 0.17 to 0.43 per eV per atom.", "r²SCAN+rVV10 can choose the wrong magnetic order in a metal."]}, "run_times": {"this_property": ["Our DFT code, r²SCAN+rVV10 single point with density of states (29 atoms, 192 k-points, 1,350-point k-mesh for the density of states, spin-polarised): 34 min on 16 vCPUs (AMD EPYC)."]}}